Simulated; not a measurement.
{"formula": "PdAu2O4", "space_group": "P4/ncc", "property": "band gap", "method": {"name": "HSE06, without phonons or spin–orbit coupling, but for the values that name the coupling", "program": "dft", "known_error": "In our tests HSE06 closed several narrow gaps, of up to 0.3 eV, and an optical one of 0.75 eV. A zero can also be false where the real crystal has a lower symmetry."}, "notes": ["The calculation keeps the crystal's symmetry, so it could miss a gap that needs orbitals or charges to order, or atoms to pair."], "values": {"band_gap_eV": 0.0, "band_gap_with_spin_orbit_eV": 0.0}, "structure": {"origin_choice": 2, "cell": {"a": 8.043, "c": 5.557}, "sites": [["Pd", "4c", 0.25, 0.25, 0.0083], ["Au", "8f", 0.1203, 0.8797, 0.25], ["O", "16g", 0.0037, 0.2268, 0.025]], "relaxed_in": "r²SCAN", "starting_structure": "a guess, made by putting other elements into another crystal's structure, and relaxing or resizing it with learned potentials"}, "ground_state": {"method": "r²SCAN", "program": "dft", "energy_above_hull_meV_per_atom": 0, "band_gap_eV": 0.0, "band_gap_with_spin_orbit_eV": 0.0, "magnetic_order": "none"}, "notes_on_the_results": {"notes": ["When HSE06 is made self-consistent with spin–orbit coupling, there is still no gap."]}, "run_times": {"this_property": ["HSE06 single point with band energies (28 atoms, 54 k-points, bands at 7 k-points): 80 s on 16 vCPUs (AMD EPYC).", "HSE06 single point (28 atoms, 54 k-points): 70 s on 16 vCPUs (AMD EPYC).", "r²SCAN+SOC single point with band energies (28 atoms, 72 k-points, with a search for the band edges over many further k-points): 44 s on 16 vCPUs (AMD EPYC).", "HSE06+SOC single point with band energies (28 atoms, 54 k-points, bands at 3 k-points): 20 min on 8 vCPUs (AMD EPYC).", "Together these used 3.5 vCPU-hours."]}}